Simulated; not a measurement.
{"formula": "Y4RuPd2", "space_group": "R-3m", "property": "relaxed structure and formation energy", "method": {"name": "r²SCAN", "program": "dft", "known_error": "On alloys and other crystals with few anions or none in our tests, it missed measured formation enthalpies by 0.05 eV per atom and volumes by 1.5% on average. Its competing phases and elements may have used any of our builds. Put on one zero, their energies agreed within 0.13 meV per atom in nine of ten, but about one magnetic run in fifty ended in another state."}, "notes": ["A learned potential took the relaxation's first steps, and DFT finished it. No distortion of lower symmetry was looked for, except any that an order of spins or orbitals brings, so the crystal may be unstable against one.", "The hull is built from a list of measured and predicted phases of these elements, in the same method. Most of those were relaxed by a learned potential and then loosely by DFT, which in a few left the potential's cell as it was.", "In our tests the cohesive energies of 22 transition metals missed by 0.4 eV per atom on average, and a compound carries its elements' errors in proportion.", "The states at the Fermi level are averaged over about 0.1 eV.", "A label such as Y1 counts that element's sites, in the structure's order.", "The formation energy is relative to hcp Y (ferromagnetic in r²SCAN, unlike the real metal; the moments lower that metal by about 40 meV per Y atom), hcp Ru and fcc Pd (ferromagnetic in r²SCAN, unlike the real metal; the moments lower that metal by about 10 meV per Pd atom).", "Our list of phases has no other structure of this formula, so none was compared."], "values": {"formation_energy_eV_per_atom": -0.611, "energy_above_hull_meV_per_atom": 62, "cohesive_energy_eV_per_atom": 5.04, "band_gap_eV": 0.0, "states_at_fermi_level_per_eV_per_atom": 0.51, "unenhanced_sommerfeld_coefficient_mJ_per_K2_per_mol_of_atoms": 1.2, "density_g_per_cm3": 6.77, "volume_Å3_per_atom": 23.47, "magnetic_order": "none", "dimensions_of_bonding": 3, "is_polar": false, "nearest_neighbours_Å": {"Y–Ru": 2.94, "Y–Pd": 2.96}, "neighbours": {"Y1": "1 Ru at 2.94 Å, 4 Pd (3 at 2.96 and 1 at 3.08 Å) and 6 Y (3 at 3.44 and 3 at 3.53 Å)", "Y2": "4 Pd (1 at 2.96 and 3 at 2.99 Å), 3 Ru at 2.97 Å and 6 Y (3 at 3.41 and 3 at 3.44 Å)", "Ru": "8 Y (2 at 2.94 and 6 at 2.97 Å) and 6 Pd at 3.44 Å", "Pd": "8 Y (4 at 2.96, 3 at 2.99 and 1 at 3.08 Å) and 3 Ru at 3.44 Å"}, "lowest_mixture_of_other_formulas": [{"formula": "YPd", "space_group": "Cmcm", "share_of_atoms": 0.476, "formation_energy_eV_per_atom": -0.921, "structure_is_from": "the Materials Project"}, {"formula": "Y5Ru2", "space_group": "C2/c", "share_of_atoms": 0.333, "formation_energy_eV_per_atom": -0.323, "structure_is_from": "the Materials Project"}, {"formula": "Y2RuPd", "space_group": "P4/mmm", "share_of_atoms": 0.191, "formation_energy_eV_per_atom": -0.666, "structure_is_from": "OQMD"}], "energy_above_that_mixture_meV_per_atom": 62}, "structure": {"cell": {"a": 4.864, "c": 24.065}, "sites": [["Y", "6c", 0, 0, 0.1223], ["Y", "6c", 0, 0, 0.3734], ["Ru", "3a", 0, 0, 0], ["Pd", "6c", 0, 0, 0.2504]], "relaxed_in": "r²SCAN", "before_relaxation": {"source": "a calculated one from the Alexandria database", "space_group": "R-3m", "cell": {"a": 4.891, "c": 24.172}, "sites": [["Y", "6c", 0, 0, 0.1223], ["Y", "6c", 0, 0, 0.3734], ["Ru", "3a", 0, 0, 0], ["Pd", "6c", 0, 0, 0.2499]]}}, "notes_on_the_results": {"notes": ["No lower state came from starting with parallel spins."]}, "run_times": {"relaxation_and_ground_state": ["The learned potential PET-MAD, first guess at the structure, which DFT may not use (7 atoms): 10 s on 4 vCPUs (AMD EPYC).", "r²SCAN single point, 5 runs (7 atoms): from 8 s (196 k-points, light settings) to 17 s (196 k-points, spin-polarised, light settings) on 4 vCPUs (AMD EPYC), summing to 60 s.", "r²SCAN relaxation (7 atoms, 256 k-points, 5 steps): 17 s on 4 vCPUs (AMD EPYC).", "r²SCAN single point with band energies (7 atoms, 256 k-points, bands at 154 k-points): 15 s on 4 vCPUs (AMD EPYC).", "Together these used 6.8 vCPU-minutes."]}}